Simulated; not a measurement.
{"defect": "interstitial F", "place": "0.1 Å into the amorphous HfO₂ from interface 1, amorphous InGa₃Zn₂O₈ under amorphous HfO₂", "stack": "amorphous HfO₂ on amorphous InGa₃Zn₂O₈", "series": ["interstitial F in a stack of amorphous HfO₂ on amorphous InGa₃Zn₂O₈, by its depth at interface 1, amorphous InGa₃Zn₂O₈ under amorphous HfO₂"], "model": "The clean cell has 260 atoms and is 11.0 × 11.0 Å in the plane. It repeats 14 Å of amorphous InGa₃Zn₂O₈ and 12 Å of amorphous HfO₂, with no vacuum. The periodic stack has 14 Å of amorphous InGa₃Zn₂O₈ and 12 Å of amorphous HfO₂, with two abrupt interfaces and no hydrogen. Both glasses were melted and quenched together, with walls to keep their cations from mixing, on the learned potential NEP89, and then annealed on the learned potential PET-MAD, while a restraint kept the layers from polarising along the normal. This one was chosen from 8 that r²SCAN relaxed, by their energies, gaps, built-in fields and odd coordinations. It was quenched as InGaZnO₄, and Ga then replaced half of the In, evenly in depth and on the sites with fewer neighbours. r²SCAN aged it by keeping whichever of 601 local disturbances lowered it, and relaxed its atoms and its period at a fixed area. The glass rearranged on that replacement, with atoms moving by up to 2.3 Å, so a site may have other neighbours than in the InGaZnO₄ stack. It is one model of many possible local structures.", "method": "Plane-wave PAW DFT in our DFT code, with waves that fade out about a cutoff of 510 eV and end at 561, the one k-point (¼, ¼, ¼) and 0.01 eV of Gaussian smearing. The meta-GGA r²SCAN and the screened hybrid HSE06 each relaxed all the atoms, at a fixed lattice. The learned potential PET-MAD, which knows no charge, relaxed 80 starts near this site and proposed 32 forms. Rough neutral single points, and then the relaxed states' orbitals, suggested which charges could be stable with the Fermi level between about 0.0 and 4.5 eV on HSE06's scale below. No charge past ±4 was tried, nor past ±2 in a cell that differs from the clean one only by an O atom or an added H. r²SCAN relaxed the likeliest forms, and some that were built by rule, with the charge +1, 0 or −1. In each charge that it held, it also relaxed any new form among the lowest two that another learned potential found from those forms and 32 or more distortions. That search had two rounds, whose starts and forms are counted together, repeats included. The second had more and other distortions, and handed up to twice as many forms to r²SCAN. HSE06 relaxed the lowest of them and further starts, with the charge +1, 0 or −1. Each charge's lowest state was then solved again, in every functional, with a free spin and a search for lower electronic states. A charge counts only if it stays at the defect. Its periodic images are removed by this study's own solution of Komsa and Pasquarello's model, with a Gaussian charge and a fitted dipole between layers of calculated permittivity, lined up at the far atoms. As a check, HSE06 relaxed each state again in a cell of twice the area, without that search. A layer's band edges are calculated apart, in the same functional on a k-mesh, and lined up by the potential at its inner atoms. They are the bulk material's, and lack a thin layer's confinement, though a monolayer's are those of the lone sheet. A crystal's have r²SCAN's shift from spin–orbit coupling, which nothing else has, and a glass's lie in the tails of its bands. No energy has vibrations or temperature.", "known_errors": "Against 10 measured levels of dangling bonds at Si and SiC under SiO₂, HSE06 was 0.58 eV off on average (28% of the gap). That failed our check, as it did no better between like cases than predicting no change. On Si its +1/0 levels were on average 0.31 eV too low (28%), and its 0/−1 levels 0.13 eV too high (12%). Against 46 measured levels of main-group defects in bulk crystals, placed in the middle of such stacks' channels, HSE06 gave a value for 43, and was 0.13 eV off on average (7% of the gap). That missed our marks, but beat predicting no change between like cases. Against 24 measured levels of transition metals placed likewise, HSE06 was 0.18 eV off on average (13% of the gap). That passed our check. Against 9 measured levels in insulators, which are less surely assigned, HSE06 gave a value for 7, and was 0.54 eV off on average (8% of the insulator's calculated gap), mostly too low. That missed our marks, but beat predicting no change between like cases. Against 36 measured valence offsets at insulators, HSE06 was 0.73 eV off on average (36% of their size), mostly too low. That missed our marks, but beat predicting no change between like cases. HSE06's isotropic hyperfine couplings were a median of 22% from 9 measured ones. That missed our marks, but beat predicting no change between like cases. A 4×4 k-mesh moved r²SCAN's formation energies of seven defects by up to 0.03 eV (about 1%) in a stack on Si that is 12 Å wide, and a Si vacancy's by 0.18 eV (about 5%) in one of 11 Å. The search for forms had one round unless the method says two, and it can miss a lower one, above all in a glass. After one round, a harder search put some charge over 0.1 eV lower in r²SCAN in 18 of 70 random defects, by 0.55 eV on average (19% of those formation energies) and up to 1.3. After two, a third round did so in 8 of 50 others, by 0.47 eV on average (23% of those formation energies) and up to 1.0. A state with fewer than two unpaired electrons had our DFT code's light search for lower electronic states, and its standard one lowered none of 180 such states. In 139 defects, VASP's r²SCAN levels on the same structures differed by 0.02 eV on average (0.8% of the first layer's HSE06 gap).", "notes": ["In HSE06's charge +1 the stack's own anions have bonded to each other (O85–O227), which takes two holes. A level that makes such a bond may be the stack's own, and the search reaches it beside only some defects.", "The defect may have further levels in its own layer's wider gap, since a charge whose orbital lies in the bands of amorphous InGa₃Zn₂O₈ can't be kept on it here.", "A level within about 1 eV of an edge of amorphous HfO₂ may be that of a carrier which the glass traps by itself, beside the defect.", "In HSE06 the valence band of amorphous HfO₂ reaches into the gap of amorphous InGa₃Zn₂O₈, to 0.56 eV, so a level or a Fermi level under that lies in that band.", "In the cell of twice the area, the stack rearranged far from the defect in charge +1, so that gives no check."], "conventions": "Edges, levels and orbitals count from each functional's own valence edge of amorphous InGa₃Zn₂O₈, where that layer comes nearest to the defect. A formation energy has the Fermi level there, and exchanges atoms with F₂ molecules. Atoms keep their numbers in the clean stack. The near atoms' places count from the defect's centre, with z across the layers. Each is at its periodic image nearest that, so a bond may cross the cell's edge. An IAO charge is an atom's charge in our DFT code's intrinsic atomic orbitals. A distortion includes any shift of whole layers against each other, which so small a cell can exaggerate.", "band_edges_eV": {"HSE06": {"amorphous InGa₃Zn₂O₈": {"valence": 0.0, "conduction": 2.86}, "amorphous HfO₂": {"valence": 0.56, "conduction": 6.11}}, "HISS": {"amorphous InGa₃Zn₂O₈": {"valence": 0.0, "conduction": 3.81}, "amorphous HfO₂": {"valence": 0.59, "conduction": 6.95}}, "TASK": {"amorphous InGa₃Zn₂O₈": {"valence": 0.0, "conduction": 2.71}, "amorphous HfO₂": {"valence": 0.42, "conduction": 5.74}}, "r²SCAN": {"amorphous InGa₃Zn₂O₈": {"valence": 0.0, "conduction": 1.71}, "amorphous HfO₂": {"valence": 0.45, "conduction": 4.9}}}, "lowest held charges as the Fermi level rises through the gap of amorphous InGa₃Zn₂O₈": {"HSE06": ["+1", "0", "−1"], "HISS": ["+1", "−1"], "TASK": ["0", "−1"]}, "charge_transition_levels": [{"charges": "+1/0", "eV": {"HISS": 1.92, "TASK": -0.22}, "against amorphous InGa₃Zn₂O₈": {"in the gap": ["HSE06", "HISS"], "under the valence edge": ["TASK"]}, "in_HSE06": {"both_charges_can_be_the_lowest": true, "note": "The two charges differ in their bonds, so the distortion and any relaxation energy include that rebonding, which may have a barrier.", "from the edges of amorphous InGa₃Zn₂O₈, eV": {"over_valence": 1.25, "under_conduction": 1.61}, "from the edges of amorphous HfO₂, eV": {"over_valence": 0.69, "under_conduction": 4.87}}}, {"charges": "0/−1", "eV": {"HISS": 1.84, "TASK": 0.38}, "against amorphous InGa₃Zn₂O₈": {"in the gap": ["HSE06", "HISS", "TASK"]}, "in_HSE06": {"both_charges_can_be_the_lowest": true, "mass_weighted_distortion_angstrom_root_u": 4.4, "note": "The two charges differ in their bonds, so the distortion and any relaxation energy include that rebonding, which may have a barrier.", "from the edges of amorphous InGa₃Zn₂O₈, eV": {"over_valence": 1.26, "under_conduction": 1.6}, "from the edges of amorphous HfO₂, eV": {"over_valence": 0.7, "under_conduction": 4.85}, "at the fixed atoms of charge 0": {"vertical_level_eV": 2.64, "relaxation_energy_eV": 1.38}, "eV in a cell of twice the area": 1.31}}], "U = E(q+1) + E(q−1) − 2E(q), in eV, by q": {"0": {"HSE06": 0.01, "HISS": -0.08, "TASK": 0.61}}, "charges_tried_and_not_held": {"r²SCAN": {"0": "the charge or a change of bonds went elsewhere in the stack"}}, "agreement_of_the_functionals": {"formation_energies_of_one_sign": "2 of 3"}, "run_times": ["r²SCAN relaxation in our DFT code (260 atoms): 227 s on 16 vCPUs (AMD EPYC).", "search of the defect's forms with the learned potential PET-MAD, 2 runs (261 atoms): 359 to 428 s each on 16 vCPUs (AMD EPYC).", "r²SCAN single point with a search for lower states in our DFT code (260 atoms): 201 s on 32 vCPUs (AMD EPYC).", "r²SCAN rough single points on the proposed forms in our DFT code, 4 runs (261 atoms): 295 to 329 s each on 16 vCPUs (AMD EPYC 9755, Intel Xeon 6975P-C).", "r²SCAN relaxation in our DFT code, 14 runs (260 to 261 atoms): 16 to 54 s each on one H100.", "relaxations with a learned potential, and not DFT, 2 runs (261 atoms): 12 to 20 s each on one shared H100.", "r²SCAN single point with a search for lower states in our DFT code (261 atoms): 20 s on one H100.", "HSE06 relaxation in our DFT code (260 atoms): 405 s on 32 vCPUs (AMD EPYC).", "HSE06 single point with a search for lower states in our DFT code (260 atoms): 1,134 s on 32 vCPUs (AMD EPYC).", "HSE06 relaxation in our DFT code, 7 runs (261 to 521 atoms): 28 to 247 s each on one H100.", "HSE06 single point with a search for lower states in our DFT code, 5 runs (261 atoms): 65 to 285 s each on one H100.", "HISS single point with a search for lower states in our DFT code, 3 runs (261 atoms): 85 to 99 s each on one H100.", "HISS single point with a search for lower states in our DFT code (260 atoms): 1,857 s on 32 vCPUs (Intel Xeon).", "TASK single point with a search for lower states in our DFT code, 3 runs (261 atoms): 20 to 32 s each on one H100.", "TASK single point with a search for lower states in our DFT code (260 atoms): 219 s on 32 vCPUs (AMD EPYC).", "HSE06 relaxation in our DFT code (520 atoms): 54 s on one H200."]}